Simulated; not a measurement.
{"formula": "WMo", "space_group": "P4/nmm", "property": "electric field gradients and quadrupole couplings", "method": {"name": "r²SCAN", "program": "dft", "known_error": "In our tests on 74 crystals, 83 quadrupole couplings of various elements lay typically 10% from the measured ones, and within 25% four times in five, though small ones can be far off."}, "notes": ["The gradients are for atoms at rest. Vzz is the tensor's principal value of largest size. A coupling is the size of eQVzz/h, for the isotope's tabulated quadrupole moment Q (Stone, IAEA, INDC(NDS)-0833, 2021). A site's number counts its element's sites in the structure's order.", "Spin–orbit coupling is left out, which can move the gradients at and beside W. In our tests it moved some heavy elements' by next to nothing, and Bi's in Bi₂Se₃ by over half.", "We haven't compared a gradient at W1 and W2 with measurement, so the known error doesn't cover it."], "caution": "Some of these results are doubtful; see the notes after them.", "structure": {"origin_choice": 2, "cell": {"a": 4.469, "c": 6.321}, "sites": [["W", "2a", 0.75, 0.25, 0], ["W", "2c", 0.25, 0.25, 0.2512], ["Mo", "2b", 0.75, 0.25, 0.5], ["Mo", "2c", 0.25, 0.25, 0.7499]], "relaxed_in": "r²SCAN", "starting_structure": "a calculated one from the Alexandria database"}, "values": {"sites": {"W1": {"Vzz_1e21_V_per_m2": -2.01, "asymmetry": 0.0}, "W2": {"Vzz_1e21_V_per_m2": 0.14, "asymmetry": 0.0}, "Mo1": {"Vzz_1e21_V_per_m2": 0.81, "asymmetry": 0.0, "Vzz_axis": "along c", "isotope": "95Mo", "quadrupole_coupling_size_MHz": 0.43, "highest_NQR_line_MHz": 0.129}, "Mo2": {"Vzz_1e21_V_per_m2": 0.02}}}, "ground_state": {"method": "r²SCAN", "program": "dft", "energy_above_hull_meV_per_atom": 7, "magnetic_order": "none"}, "notes_on_the_results": {"notes": ["At Mo2, a coarser mesh of k-points changes the gradient by 30%.", "By Löwdin's projections, Mo1's d orbitals hold 5.27 electrons, and dxy + dx²−y² − (dxz + dyz)/2 − dz² is +0.02, with z along the axis of Vzz; Mo2's d orbitals hold 5.26 electrons, and dxy + dx²−y² − (dxz + dyz)/2 − dz² is 0.00, with z along the axis of Vzz. These counts move charge from anions to cations, so they compare only between sites with like neighbours, and to about 0.03 electron. A positive imbalance makes Vzz more positive, but uneven p orbitals, which aren't counted, often outweigh it.", "At W1 and W2, a coarser mesh of k-points may change the gradient by up to a quarter, or by 0.04 × 10²¹ V/m² where it is small.", "At Mo2 the asymmetry comes out as 0.00, with Vzz along c, and 95Mo's coupling and highest NQR line as 0.0098 and 0.0029 MHz. Only Vzz is given as a value, and it shows only that the gradient is near zero, since in a metal so small a one may be mostly the k-mesh's noise.", "The remaining notes are on the crystal's structure and ground state.", "The crystal lies 7 meV per atom above another structure of this formula, one from OQMD in space group Pm-3m."]}, "run_times": {"this_property": ["r²SCAN single point with electric field gradients (8 atoms, 2,916 k-points): 13 s on 16 vCPUs (AMD EPYC).", "r²SCAN single point with electric field gradients (8 atoms, 1,372 k-points): 22 s on 4 vCPUs (AMD EPYC).", "r²SCAN single point (8 atoms, 720 k-points): 27 s on 4 vCPUs (AMD EPYC).", "Together these used 6.7 vCPU-minutes."]}}